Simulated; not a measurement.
{"formula": "PuBr2F4", "space_group": "P-1", "property": "magnetic ground state among collinear orders", "method": {"name": "r²SCAN+rVV10", "program": "dft", "known_error": "On compounds of Ce, Yb and the actinides in our tests, it told rightly whether a magnet has a net moment or is an antiferromagnet in 29 of 41, and gave moments to 30 of 43 that have no magnetic order."}, "notes": ["The moments are spins alone, and a site's is that within a sphere whose radius is about 0.4 of its atom's shortest bond.", "The values with spin–orbit coupling rest on a further run, with no atom moved and the spins started along c. All the others leave it out. A small change in an actinide's spin doesn't show that the coupling matters little.", "The polarisation is averaged over about 0.1 eV.", "A partly filled 5f shell has several states in r²SCAN, and a calculation can end in one that is up to 0.1 eV per atom above the lowest, with another gap and another ranking of the magnetic orders.", "The moments on plutonium are the spins alone, without the orbital moment, which opposes the spin and is usually as large or larger. The real moments on plutonium, and their order, may be quite different, or they may vanish.", "r²SCAN+rVV10 can give a metal moments that are too large, or that the real one lacks, and can choose the wrong order."], "caution": "Some of these results are doubtful; see the notes after them.", "structure": {"cell": {"a": 3.811, "b": 3.873, "c": 10.1, "alpha": 77.22, "beta": 89.09, "gamma": 87.93}, "sites": [["Pu", "1a", 0, 0, 0], ["Br", "2i", 0.0193, 0.4583, 0.3916], ["F", "2i", -0.0308, 0.5784, 0.8773], ["F", "2i", 0.5052, 0.8965, 0.1232]], "relaxed_in": "r²SCAN+rVV10", "starting_structure": "a calculated one from the Alexandria database"}, "values": {"magnetic_order": "ferromagnetic", "kind_of_order_is_decided_in_this_method": false, "net_moment_μB_per_formula_unit": 4.0, "magnetisation_T": 0.32, "site_moments_μB": {"Pu": 3.69, "Br": -0.04}, "spin_polarisation_at_fermi_level_percent": 81, "with_spin_orbit": {"sizes_of_spin_moments_μB": {"Pu": 3.52}, "net_spin_moment_μB_per_formula_unit": 3.87}, "without_it_on_the_same_k_points": {"sizes_of_spin_moments_μB": {"Pu": 3.69}, "net_spin_moment_μB_per_formula_unit": 4.01}, "list_of_orders": [{"order": "parallel spins", "energy_meV_per_magnetic_atom": 0}, {"order": "spins opposed in none of the Pu–Pu pairs at 3.81 Å, none at 3.87 Å and all at 9.99 Å", "energy_meV_per_magnetic_atom": 1.4}, {"order": "spins opposed in half of the Pu–Pu pairs at 3.81 Å, half at 3.87 Å and none at 9.99 Å", "energy_meV_per_magnetic_atom": 4.1}, {"order": "spins opposed in none of the Pu–Pu pairs at 3.81 Å, all at 3.87 Å and none at 9.99 Å", "energy_meV_per_magnetic_atom": 4.4}, {"order": "spins opposed in all of the Pu–Pu pairs at 3.81 Å, none at 3.87 Å and none at 9.99 Å", "energy_meV_per_magnetic_atom": 5.7}]}, "ground_state": {"method": "r²SCAN+rVV10", "program": "dft", "energy_above_hull_meV_per_atom": 83}, "notes_on_the_results": {"notes": ["By their coarse meshes of k-points, the list's energies can be several meV off.", "The magnetic order is undecided, since the lowest states are too close to rank with confidence. One of them has opposed spins and no net moment, and the values are for another.", "This is the lowest state found from 15 collinear starts. The list's distances and energies, per Pu, are from rougher runs with fewer k-points, on the structure relaxed from parallel spins. With the two compared states relaxed and with the full k-points, the best other state lies 1.9 meV per Pu higher. The list leaves out further states, from +5.2 up.", "The minority spin has a gap of 1.31 eV, with the Fermi level within 0.05 eV of its lower edge. r²SCAN puts the filled 5f levels of plutonium too high and the empty ones too low, which can close a gap, and then makes its magnetic order and spin polarisation unreliable. Such salts are usually insulators, so the real crystal may well have a gap."]}}